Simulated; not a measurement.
{"formula": "Ce2NBr", "space_group": "P6_3/mmc", "property": "relaxed structure and formation energy", "method": {"name": "r²SCAN", "program": "dft", "known_error": "On compounds other than oxides and halides in our tests, it missed measured formation enthalpies by 0.06 eV per atom and volumes by 1.6% on average. Its competing phases and elements may have used any of our builds. Put on one zero, their energies agreed within 0.13 meV per atom in nine of ten, but about one magnetic run in fifty ended in another state."}, "notes": ["A learned potential took the relaxation's first steps, and DFT finished it. No distortion of lower symmetry was looked for, except any that an order of spins or orbitals brings, so the crystal may be unstable against one.", "The hull is built from a list of measured and predicted phases of these elements, in the same method. Most of those were relaxed by a learned potential and then loosely by DFT, which in a few left the potential's cell as it was.", "The states at the Fermi level are averaged over about 0.1 eV.", "The formation energy is relative to fcc Ce, N₂ molecules and solid Br₂.", "Our list of phases has no other structure of this formula, so none was compared.", "r²SCAN leaves the 4f electron of trivalent Ce at the Fermi level, which can make an insulator a metal. A partly filled 4f shell has several states in r²SCAN, and a calculation can end in one that is up to 0.1 eV per atom above the lowest.", "r²SCAN can give a metal moments that are too large, or that the real one lacks, and can choose the wrong order.", "The moment on Ce is the spin alone, without the orbital moment, which opposes the spin and is usually larger."], "values": {"formation_energy_eV_per_atom": -1.646, "energy_above_hull_meV_per_atom": 3, "cohesive_energy_eV_per_atom": 5.16, "band_gap_eV": 0.0, "states_at_fermi_level_per_eV_per_atom": 0.35, "unenhanced_sommerfeld_coefficient_mJ_per_K2_per_mol_of_atoms": 0.83, "density_g_per_cm3": 7.03, "volume_Å3_per_atom": 22.11, "magnetic_order": "antiferromagnetic", "kind_of_order_is_decided_in_this_method": true, "net_moment_μB_per_formula_unit": 0.0, "dimensions_of_bonding": 3, "is_polar": false, "nearest_neighbours_Å": {"Ce–N": 2.52, "Ce–Br": 3.2}, "neighbours": {"Ce": "3 N at 2.52 Å, 3 Br at 3.20 Å and 9 Ce (3 at 3.42 and 6 at 3.70 Å) [CeN₃Br₃ octahedron, angles 71 to 96°]", "N": "6 Ce at 2.52 Å", "Br": "6 Ce at 3.20 Å"}, "lowest_mixture_of_other_formulas": [{"formula": "Ce2NBr3", "space_group": "I4_1/a", "share_of_atoms": 0.5, "formation_energy_eV_per_atom": -2.165, "structure_is_from": "the Materials Project"}, {"formula": "CeN", "space_group": "Fm-3m", "share_of_atoms": 0.333, "formation_energy_eV_per_atom": -1.7, "structure_is_from": "the Materials Project"}, {"formula": "Ce", "share_of_atoms": 0.167}], "energy_above_that_mixture_meV_per_atom": 3}, "structure": {"cell": {"a": 3.702, "c": 14.9}, "sites": [["Ce", "4f", "1/3", "2/3", 0.5898], ["N", "2a", 0, 0, 0], ["Br", "2c", "1/3", "2/3", 0.25]], "relaxed_in": "r²SCAN", "before_relaxation": {"source": "a calculated one, made by putting other elements into a structure from the Materials Project or the Crystallography Open Database and relaxing it with the learned potential PET-OMat", "space_group": "P6_3/mmc", "cell": {"a": 3.635, "c": 14.885}, "sites": [["Ce", "4f", "1/3", "2/3", 0.5912], ["N", "2a", 0, 0, 0], ["Br", "2c", "1/3", "2/3", 0.25]]}}, "notes_on_the_results": {"notes": ["Through its 3 N and 3 Br, Ce shares a face with 1 Ce, edges with 9 Ce, and corners with 9 Ce (Ce–N/Br–Ce 141 to 180°).", "The relaxed crystal is itself among the listed phases, one from Alexandria."]}, "run_times": {"relaxation_and_ground_state": ["r²SCAN single point, 10 runs (8 atoms): from 10 s (363 k-points, light settings) to 57 s (676 k-points, spin-polarised) on 4 vCPUs, summing to 4.8 min.", "r²SCAN single point, 4 runs (16 atoms, 162 k-points, spin-polarised, light settings): 19 to 28 s each on 16 vCPUs (Intel Xeon), summing to 94 s.", "r²SCAN relaxation (8 atoms, 300 k-points, spin-polarised, 6 steps): 37 s on 4 vCPUs (Intel Xeon 6975P-C).", "r²SCAN single point with band energies (8 atoms, 676 k-points, bands at 124 k-points, spin-polarised): 52 s on 4 vCPUs (AMD EPYC 9R45).", "Together these used 50 vCPU-minutes."]}}